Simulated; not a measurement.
{"step": "CH3CH2I* → C2H5* + I*", "covered_by": "(Cp)*, 4 in the cell, or 2.3 a nm²", "abbreviations": {"Cp": "cyclopentadienyl, C5H5"}, "face": "Mo(110)", "about": "Part of a network of reactions for the thermal atomic layer deposition of Mo on itself. The slab was cut from the crystal at rev-vdW-DF2's lattice (a = 3.149 Å), and is 6.7 Å thick, with its lowest 50% of atoms held. In rev-vdW-DF2's tests of this slab with Cl, CO and an adatom, a finer k-mesh than the energies' moved an energy of adsorption by up to 0.03 eV (1.5%), a wider cell (where the site was the same) by 0.02 eV (0.8%), and more held layers by 0.02 eV (0.9%), where the percentages are of those energies' mean size. ", "method": "Plane-wave PAW DFT in our DFT code. rev-vdW-DF2 made the structures and vibrations, from starts that learned potentials proposed, and r²SCAN+rVV10, optB88-vdW and RPBE are single points on those structures. optB88-vdW is close kin to rev-vdW-DF2, so their agreement shows little. RPBE has no dispersion, so it binds large fragments too weakly, to the slab and to each other. A star marks what is adsorbed. Energies are electronic, with no zero-point energy unless they say so. PET-MAD ran with D3 dispersion. The slab is Mo100, with its lowest 50 atoms held, in a cell of 1.75 nm² by 25 Å, with a dipole correction. Its k-mesh is 2×2 shifted for structures and 3×3 for energies, which are extrapolated from a Gaussian smearing of 0.2 eV. Each energy had a search for lower electronic states. rev-vdW-DF2's also tested for a magnet, and the other methods have spin only where it found one. In a bond or a structure the slab's atoms are marked (s) and the layer's (l), and z is from the slab's highest atom under the layer alone. Atoms count as bonded within 1.22 times the sum of their covalent radii plus 0.1 Å, and hollows of different stacking aren't told apart. Wavenumbers are with the slab held still, so by the reduced mass the stretch of a bond to one of its atoms is too low, by up to about half where that atom is much the lighter. The layer is held still too, so the stretch of a heavy atom's bond to one of its light atoms can be several times too low. The layer's copies are spectators, and whatever the equation names is added to them. Every structure has that same count, which stay whole on the slab but are arranged anew, and its energy is taken against the layer alone, as its own search arranged it, which needn't be the lowest way. What is added can squeeze the spectators into the rest of a small cell, which can cost more than on a wide face at this coverage. Only a metal atom that is added, bare or in a complex, may bond to spectators, and not if one of its ligands is their like. Any other bond to one counts as another species, and so as another step. Whether such a layer would form, or last at a process's temperature, isn't tested here. Each reactant and product is at its lowest found, in a cell of its own with the whole layer.", "the_layer_alone_in_rev-vdW-DF2": {"copies_by_their_bonds": {"C to 1 Mo; C to 2 Mo (×4)": 4}}, "search": "The learned potential PET-MAD began 18 scans and 40 guesses with the bonds half made, tried tops in 112 further arrangements of the spectators, and refined the lowest. DFT tried 3 of its lowest paths, and a lower one may exist. Moves between sites, of the spectators too, are taken to be faster than the step.", "known_errors": ["Against 15 barriers of small molecules on Ru, Rh, Ir and NiAl, derived from measurements (three are those of functionals that match molecular beams, one of them RPBE), the mean absolute error was 0.41 eV (46% of the mean size) in rev-vdW-DF2, 0.50 (55%) in r²SCAN+rVV10, 0.35 (39%) in optB88-vdW and 0.16 (18%) in RPBE. On average rev-vdW-DF2 put the 7 from the gas 0.56 eV (77%) too low, the 5 splittings on the surface 0.29 eV (31%) too low and the 3 recombinations 0.28 eV (22%) too high. In rev-vdW-DF2, 29 differences between them of over 0.2 eV (0.87 on average) were 58% off, and 86% had the right sign. So rev-vdW-DF2 missed our pass mark (0.2 eV and 25%, with differences under 50% off and 85% right in sign). RPBE met it. Trends between faces are barely tested. No measured case had a halogen, a precursor or a large ligand, or was on Mo or a silicide.", "That check is of clean faces. Among spectators only two values were checked, water's binding among O on Ru and CO's barrier to burning among O on Rh (with 0.44 of a layer, against the measured 0.5), and the mean absolute error was 0.18 eV (20% of the mean size) in rev-vdW-DF2, 0.33 (37%) in r²SCAN+rVV10, 0.18 (21%) in optB88-vdW and 0.27 (30%) in RPBE. These are too few for a pass.", "A lower arrangement may exist. A fragment that is no step's reactant has seldom had such a start.", "Of 161 random states and tops on covered faces, a search twice as long from another seed found one lower by over 0.1 eV for 29 (18%), by 1.12 eV at most, and only a higher one for 25. It found one for 1 of the 2 that had none.", "In 14 random cases with no spin in the narrower cells, VASP's r²SCAN+rVV10 gave the saddles' heights over their two ends within 0.008 eV of this program's on average (1.0% of their mean size), and 0.04 eV at worst."], "outcome": "The top is a saddle that was converged on DFT's forces, with a negative curvature along its mode. DFT relaxations from its two sides gave the structures before and after it. Those could stop at 0.05 eV/Å, so either may be a shelf and no true minimum.", "top_above_the_reactants_eV": {"covered": {"rev-vdW-DF2": 0.27, "r²SCAN+rVV10": 0.27, "optB88-vdW": 0.26, "RPBE": 0.45, "range": "0.19 eV, 61% of their mean size (0.01 eV without RPBE)"}, "clean": {"rev-vdW-DF2": 0.25, "r²SCAN+rVV10": 0.24, "optB88-vdW": 0.26, "RPBE": 0.31}}, "top_above_the_free_molecule_eV": {"covered": {"rev-vdW-DF2": -1.05, "r²SCAN+rVV10": -1.15, "optB88-vdW": -1.1, "RPBE": 0.23, "range": "1.38 eV, 156% of their mean size (0.10 eV without RPBE)", "signs": "differ, but only by RPBE's"}, "clean": {"rev-vdW-DF2": -1.16, "r²SCAN+rVV10": -1.31, "optB88-vdW": -1.15, "RPBE": -0.24}}, "top_above_the_products_eV": {"covered": {"rev-vdW-DF2": 2.41, "r²SCAN+rVV10": 2.66, "optB88-vdW": 2.33, "RPBE": 1.87, "range": "0.79 eV, 34% of their mean size (0.33 eV without RPBE)"}, "clean": {"rev-vdW-DF2": 2.32, "r²SCAN+rVV10": 2.55, "optB88-vdW": 2.22, "RPBE": 2.0}}, "reaction_energy_eV": {"covered": {"rev-vdW-DF2": -2.14, "r²SCAN+rVV10": -2.38, "optB88-vdW": -2.07, "RPBE": -1.42, "range": "0.96 eV, 48% of their mean size (0.31 eV without RPBE)", "signs": "agree"}, "clean": {"rev-vdW-DF2": -2.07, "r²SCAN+rVV10": -2.31, "optB88-vdW": -1.96, "RPBE": -1.69}}, "rise_of_the_top_from_the_clean_face_eV": {"rev-vdW-DF2": 0.11, "r²SCAN+rVV10": 0.16, "optB88-vdW": 0.05, "RPBE": 0.48, "range": "0.43 eV, 215% of their mean size (0.11 eV without RPBE)", "signs": "agree"}, "rates": {"about": "By transition-state theory, at kT/h over the highest in free energy of the top and the two sides, with no tunnelling, diffusion or count of equivalent paths. Where two fragments meet, a constant is per site, and is to be multiplied by both coverages. The adsorbate's atoms vibrate harmonically on a rigid slab, with imaginary modes and those under 50 cm⁻¹ raised to that, which understates the entropy of what is loosely bound. They leave out the layer's own vibrations and the entropy of its arrangements.", "°C": [200, 300, 400], "forward": {"rev-vdW-DF2_zero_point_change_to_the_top_eV": -0.04, "rev-vdW-DF2_prefactor_over_the_top_at_300_°C_per_s": "5.6e+12", "log10_rate_constant_per_s": {"rev-vdW-DF2": [10.3, 10.8, 11.1], "r²SCAN+rVV10": [10.3, 10.7, 11.1], "optB88-vdW": [10.4, 10.9, 11.2], "RPBE": [8.4, 9.2, 9.8], "range": [2.0, 1.7, 1.4], "range_without_RPBE": [0.1, 0.2, 0.1]}}, "backward": {"rev-vdW-DF2_zero_point_change_to_the_top_eV": 0.01, "rev-vdW-DF2_prefactor_over_the_top_at_300_°C_per_s": "1.3e+14", "log10_rate_constant_per_s": {"rev-vdW-DF2": [-11.8, -7.2, -4.0], "r²SCAN+rVV10": [-14.4, -9.3, -5.8], "optB88-vdW": [-10.9, -6.5, -3.3], "RPBE": [-6.0, -2.4, 0.1], "range": [8.4, 6.9, 5.9], "range_without_RPBE": [3.5, 2.8, 2.5]}}, "from_the_gas": {"about": "Of an ideal gas that is trapped at every collision, and then either leaves or takes this step, on 15 sites a nm². It assumes a free way to where the path begins, which may be a ready hole in the layer, so the real chance may be orders of magnitude lower.", "collisions_per_site_and_s_at_10_Pa": [6500.0, 5900.0, 5400.0], "log10_chance_per_collision_if_the_way_in_is_free": {"rev-vdW-DF2": [0.0, 0.0, 0.0], "r²SCAN+rVV10": [0.0, 0.0, 0.0], "optB88-vdW": [0.0, 0.0, 0.0], "RPBE": [-5.7, -5.2, -4.8], "range": [5.7, 5.2, 4.8], "range_without_RPBE": [0.0, 0.0, 0.0]}}}, "in_rev-vdW-DF2": {"apart": {"CH3CH2I*": "I to 3 Mo", "C2H5*": "C to 3 Mo; H to 1 Mo (×2); C to 1 Mo", "I*": "I to 3 Mo"}, "along_the_path": {"before": {"eV_against_the_top_on_the_structures_mesh": -0.25, "parting_C5–I8_Å": 2.36, "bonded": "I to 3 Mo"}, "top": {"eV_against_the_top_on_the_structures_mesh": 0.0, "parting_C5–I8_Å": 2.68, "bonded": "I to 3 Mo"}, "after": {"eV_against_the_top_on_the_structures_mesh": -1.72, "parting_C5–I8_Å": 3.68, "bonded": "C to 2 Mo; H to 1 Mo; I to 4 Mo"}}, "at_the_top": {"bonds_to_the_slab_Å": {"I8–Mo(s)": [2.8, 2.88, 3.11]}, "own_bonds_Å": {"C1–H2": 1.11, "C1–H3": 1.1, "C1–H4": 1.1, "C1–C5": 1.49, "C5–H6": 1.09, "C5–H7": 1.09}, "bader_charge_e": -0.4, "bader_charges_e": {"C1": 0.03, "H2": 0.0, "H3": 0.0, "H4": 0.0, "C5": -0.15, "H6": 0.0, "H7": 0.0, "I8": -0.29}, "work_function_eV": {"the_layer_alone": 3.47, "with_it": 3.51}, "wavenumbers_cm-1": "85i 21i 43 63 97 113 119 160 246 552 740 818 944 1040 1163 1340 1387 1420 1424 2850 2948 2993 3003 3102", "to_the_nearest_spectators_Å": ["H7–H(l) 2.04", "H6–H(l) 2.17", "I8–H(l) 3.00"], "structure_Å": "C1 0.00 0.00 4.57; H2 -0.02 -1.11 4.64; H3 0.89 0.33 5.13; H4 -0.90 0.36 5.10; C5 0.03 0.47 3.16; H6 -0.87 0.37 2.55; H7 0.95 0.35 2.58; I8 -0.06 3.00 2.26; Mo(s) 1.42 2.28 -0.11; Mo(s) 0.45 4.90 -0.15; Mo(s) -1.37 2.33 -0.12; H(l) 2.99 0.50 2.49; H(l) -1.54 -1.69 2.47; H(l) 2.75 4.00 2.66"}}, "notes": ["Some of the clean face's values are from a cell of another width."], "doubts": ["The barrier to getting through the layer from the gas has no estimate here, and may be what limits this step."], "run_times": ["a search for a fragment's layers with the learned potential PET-MAD (190 atoms): 2,971 s on 16 vCPUs (AMD EPYC).", "anneals by molecular dynamics, and relaxations with a learned potential, and not DFT (140 atoms): 164 s on one shared H100.", "relaxations with a learned potential, and not DFT (140 atoms): 1 s on one shared H100.", "rev-vdW-DF2 relaxation of a slab in our DFT code, 4 runs (140 atoms): 162 to 389 s each on 16 vCPUs (AMD EPYC).", "rev-vdW-DF2 single point on a slab in our DFT code, with a search for lower electronic states, 2 runs (140 atoms): 88 to 511 s each on 16 vCPUs (AMD EPYC).", "a search for a fragment's poses with the learned potential PET-MAD (108 atoms): 541 s on 16 vCPUs (AMD EPYC).", "a search for a step's saddles with the learned potential PET-MAD, 2 runs (108 to 148 atoms): 1,300 to 2,643 s each on 16 vCPUs (AMD EPYC, Intel Xeon).", "a search for a fragment's poses among spectators with the learned potential PET-MAD (148 atoms): 387 s on 16 vCPUs (AMD EPYC).", "rev-vdW-DF2 search for a saddle and its ends in our DFT code, with the learned potential PET-MAD choosing the steps (148 atoms): 3,619 s on 16 vCPUs (AMD EPYC).", "r²SCAN+rVV10 single point on a slab in our DFT code, with a search for lower electronic states, 2 runs (140 to 148 atoms): 330 to 594 s each on 16 vCPUs (AMD EPYC, Intel Xeon).", "optB88-vdW single point on a slab in our DFT code, with a search for lower electronic states, 2 runs (140 to 148 atoms): 108 to 189 s each on 16 vCPUs (AMD EPYC).", "RPBE single point on a slab in our DFT code, with a search for lower electronic states, 2 runs (140 to 148 atoms): 78 to 113 s each on 16 vCPUs (AMD EPYC).", "a run of our DFT code that needed more memory (148 atoms): 429 s on 16 vCPUs (AMD EPYC).", "rev-vdW-DF2 single point on a slab in our DFT code, with a search for lower electronic states (148 atoms): 578 s on 32 vCPUs (AMD EPYC).", "rev-vdW-DF2 force constants of an adsorbate by finite differences in our DFT code, 2 runs (148 atoms): 856 to 942 s each on 16 vCPUs (AMD EPYC)."]}